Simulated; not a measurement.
{"formula": "La4Ge3S12", "space_group": "R3c", "property": "orbital make-up of the electronic states", "method": {"name": "r²SCAN, with Löwdin's projections of the states", "program": "our DFT code", "known_error": "In our tests on 61 crystals, our DFT code and VASP agreed within 0.05 eV on a centre and 1 point on a share nine times in ten, but another choice of orbitals often changes a share by 10 to 60% of itself, and typically moves a centre by 0.1 eV, or by 0.3 for an early metal's d and 0.7 for a metal's p."}, "notes": ["Our DFT code projects the states on free atoms' orbitals, made orthogonal by Löwdin's method, and our own script averages over energy, so counts and shares are approximate.", "A shell's centre is the mean energy of the middle 80% of its filled states, over all its element's atoms, and its marks are the means around their 10% and 90% points. Its count includes its share of the bonds, so a formally empty shell has one too.", "Energies are from the valence-band top, and states are counted down to −12 eV, or −17 for La 5d, Ge 4s, Ge 4p and S 3p. A shell may have gaps between its marks, so its centre is a mean and needn't be a level. Weight in a distant band can pull a mark far out, and the centre too.", "The shares of the highest filled and the lowest empty state are means over any states that are degenerate with them. Those within 0.3 eV can differ, since a flatter band nearby can outweigh that state.", "The rest of the states lies in shells that aren't named, such as most elements' outer s, or in no orbital, as between the atoms. Most metals' empty p shells aren't projected on, so their neighbours' counts and shares take in part of that weight.", "The d shell of La is wide enough to take in part of the neighbours' states, so its weight in the filled states can be too high.", "The f shell of La is empty in the free atom, so its count is mixed in from other states, and its weight in the filled states depends much on the projection.", "r²SCAN puts the empty f levels of La too low, so their share of the lowest empty states can be too high.", "The remaining notes are on the crystal's structure and ground state.", "The gap in r²SCAN is typically 20 to 30% too narrow, by our tests."], "structure": {"cell": {"a": 19.599, "c": 8.142}, "sites": [["La", "6a", 0, 0, 0], ["La", "18b", 0.0032, 0.2311, 0.2056], ["Ge", "18b", 0.1462, 0.4667, 0.3222], ["S", "18b", 0.0633, 0.3946, 0.5182], ["S", "18b", 0.0857, 0.2011, 0.501], ["S", "18b", 0.1242, 0.0606, 0.7506], ["S", "18b", 0.1539, 0.3794, 0.1645]], "relaxed_in": "r²SCAN", "starting_structure": "a calculated one from the Materials Project"}, "values": {"filled_shells": {"La 5d": {"electrons_per_atom": 1.6, "centre_eV": null, "lower_mark_eV": null, "upper_mark_eV": -1.0}, "La 4f": {"electrons_per_atom": 0.2, "centre_eV": -1.42, "lower_mark_eV": -4.2, "upper_mark_eV": -0.4}, "Ge 4s": {"electrons_per_atom": 1.2, "centre_eV": -9.82, "lower_mark_eV": -13.7, "upper_mark_eV": -6.5}, "Ge 4p": {"electrons_per_atom": 2.2, "centre_eV": null, "lower_mark_eV": null, "upper_mark_eV": -2.6}, "S 3p": {"electrons_per_atom": 4.6, "centre_eV": -2.06, "lower_mark_eV": -4.8, "upper_mark_eV": -0.5}}, "shares_within_0.3_eV_of_the_valence_band_top_percent": {"S 3p": 93, "La 5d": 2, "La 4f": 2, "Ge 4p": 1, "the rest": 3}, "shares_within_0.3_eV_of_the_conduction_band_bottom_percent": {"La 5d": 29, "La 4f": 22, "S 3p": 21, "Ge 4s": 16, "Ge 4p": 3, "the rest": 9}, "shares_of_the_highest_filled_state_percent": {"S 3p": 95, "La 5d": 1, "La 4f": 1, "the rest": 2}, "shares_of_the_lowest_empty_state_percent": {"La 5d": 30, "S 3p": 22, "Ge 4s": 20, "La 4f": 18, "Ge 4p": 2, "the rest": 8}}, "ground_state": {"method": "r²SCAN", "program": "our DFT code", "energy_above_hull_meV_per_atom": 0, "magnetic_order": "none"}, "notes_on_the_results": {"notes": ["Part of La 5d lies far down, among the s bands, which pull its lower mark down to −11.7 eV, and can pull its centre too, which comes out at −3.32 eV, so neither is given as a value.", "Part of Ge 4p lies far down, among the s bands, which pull its lower mark down to −12.1 eV, and can pull its centre too, which comes out at −6.26 eV, so neither is given as a value."]}, "run_times": {"this_property": ["Our DFT code, r²SCAN single point with density of states (38 atoms, 4×4×4 k-mesh, 8×8×8 k-mesh for the density of states): 4.2 min on 16 vCPUs (AMD EPYC)."]}}